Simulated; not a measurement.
{"formula": "FeGe2", "space_group": "I4/mcm", "property": "relaxed structure and ground state", "method": {"name": "revPBE+D3", "program": "dft", "in_general": "The crystal is relaxed with density functional theory in a plane-wave PAW code, using revPBE+D3, with spin. That is revPBE, a GGA functional, with the D3(BJ) correction for dispersion forces. DFT starts from a learned potential's guess (PET-MAD or PET-OMat) where that lies near the starting structure, and from the starting structure too where the guess goes far. A few collinear magnetic orders are tried wherever a moment survives, and the relaxation keeps the starting symmetry unless such an order lowers it. All this is at 0 K, for perfectly ordered crystals, without zero-point energy, spin–orbit coupling or a Hubbard U."}, "structure": {"cell": {"a": 5.811, "c": 4.86}, "sites": [["Fe", "4a", 0, 0, 0.25], ["Ge", "8h", 0.1557, 0.6557, 0]], "relaxed_in": "revPBE+D3", "starting_structure": "a calculated one from the Materials Project", "before_relaxation": {"space_group": "I4/mcm", "cell": {"a": 5.919, "c": 4.903}, "sites": [["Fe", "4a", 0, 0, 0.25], ["Ge", "8h", 0.1549, 0.6549, 0]]}}, "values": {"volume_Å3_per_atom": 13.68, "density_g_per_cm3": 8.14, "formation_energy_eV_per_atom": -0.213, "band_gap_eV": 0.0, "magnetic_order": "antiferromagnetic", "net_spin_moment_μB_per_formula_unit": 0.0, "largest_atomic_spin_moment_μB": 1.33}, "notes_on_the_results": {"notes": ["Relaxed FeGe₂: space group I4/mcm, 6 atoms in the primitive cell, 13.68 Å³ per atom, 8.14 g/cm³", "Neighbours: Fe has 2 Fe at 2.43 Å and 8 Ge at 2.51 Å. Ge has 4 Fe at 2.51 Å and 3 Ge (1 at 2.56 and 2 at 2.88 Å).", "Formation energy: −0.213 eV per atom, from ferromagnetic bcc Fe (space group Im-3m) and Ge (space group Fd-3m).", "Magnetism: antiferromagnetic, with no net moment. Spins are parallel out to 2.43 Å, and opposed in half of the Fe–Fe pairs at 4.11 Å and in half at 4.77 Å. The spins form alternating (110) layers, 4.1 Å apart. The moments within atomic spheres, whose radii are about 0.4 of each atom's shortest bond and so grow with it, are Fe ±1.33; Ge ±0.03 and 0.00 μB.", "This is the lowest state found from 17 collinear starts. On the structure relaxed from parallel spins, rougher runs with fewer k-points give the states these energies in meV per Fe, by the share of Fe–Fe pairs that are opposed: this order (none at 2.43 Å, half at 4.11 Å and all at 5.81 Å), −22; none at 2.43 Å, all at 4.11 Å and none at 5.81 Å, −21; none at 2.43 Å, 3/4 at 4.11 Å and half at 5.81 Å, −20; none at 2.43 Å, half at 4.11 Å and half at 5.81 Å, −12.4; parallel, 0; all at 2.43 Å, all at 4.11 Å and none at 5.81 Å (0.8 μB on Fe), +156. With each relaxed and with the full k-points, this state lies 24 meV per Fe below parallel spins. The list leaves out further states, from +57 up.", "Band gap (revPBE+D3): none, so it is a metal. Its electrons could fill whole bands, but these overlap the next by at least 1.25 eV. The density of states at the Fermi level, averaged over about 0.1 eV, is 0.29 per eV per atom."]}, "run_times": {"this_calculation": ["revPBE+D3 single point, 18 runs: from 4 s (6 atoms, 5×5×5 k-mesh, spin-polarised) to 29 s (24 atoms, 108 k-points, spin-polarised, light settings) on 4 vCPUs, summing to 2.9 min.", "revPBE+D3 single point, 5 runs (spin-polarised): from 6 s to 18 s (both of those: 24 atoms, 128 k-points, light settings) on 16 vCPUs, summing to 55 s.", "revPBE+D3 relaxation (6 atoms, 8×8×8 k-mesh, spin-polarised, 6 steps): 9 s on 4 vCPUs (AMD EPYC).", "revPBE+D3 relaxation, 2 runs (spin-polarised): 11 s (6 atoms, 1,008 k-points, 6 steps) and 19 s (12 atoms, 504 k-points, 5 steps) on 16 vCPUs (Intel Xeon).", "revPBE+D3 single point, 2 runs (6 atoms, spin-polarised): 11 s (360 k-points, light settings) and 27 s (1,008 k-points) on 4 vCPUs (AMD EPYC).", "revPBE+D3 single point (6 atoms, 1,008 k-points, spin-polarised): 23 s on 16 vCPUs (AMD EPYC).", "revPBE+D3 relaxation, 2 runs (6 atoms, 8×8×8 k-mesh, spin-polarised, 5 steps): 80 to 85 s each on 4 vCPUs (AMD EPYC).", "revPBE+D3 single point with band energies (12 atoms, 504 k-points, bands at 244 k-points, spin-polarised): 33 s on 16 vCPUs (AMD EPYC).", "s-dftd3, D3 dispersion energies at several volumes (6 atoms): 1 s on 4 vCPUs (Intel Xeon).", "Together these used 64 vCPU-minutes."]}}